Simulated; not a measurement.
{"formula": "MnCo5Al4", "space_group": "P4/mmm", "property": "surface energy and work function", "of": {"face": "(0 0 1)", "terminations": ["Co, with Mn at 1.43 Å beneath it as cut", "Al, with Co at 1.45 Å beneath it as cut"]}, "method": {"name": "r²SCAN on a slab", "program": "dft", "known_error": "In our r²SCAN tests on four faces of Fe and Ni, work functions were 0.25 to 1.0 eV too low, and Fe's mean surface energy matched measurement; other magnets' are untested."}, "notes": ["The slab was started in the crystal's magnetic order, and no other was tried at the face.", "The surface stress is rough: in our test on one face of a metal, it went from 0.8 to 1.9 N/m with the mesh and the thickness.", "The moments are sizes, for each element's outermost atoms, however deep those lie. Each is within a sphere whose radius is about 0.4 of its atom's shortest bond, so a change in that bond at the face changes the value by that alone.", "The cut breaks 49.5 Co–Al (2.44 Å), 12.4 Co–Co (2.83 Å) and 12.4 Mn–Al (2.80 Å) bonds per nm², for the two new faces together.", "The slab's two sides differ, so its energy and stress are their means, and any pair of numbers is in the order of the terminations.", "The slab is bare and stoichiometric. A learned potential (PET-OMat) chose its cut and starting positions, from which r²SCAN relaxed it, with its middle held. A reconstruction may have been missed, and no other thickness was tried.", "The remaining notes are on the crystal's structure and ground state.", "r²SCAN puts the magnetic metals Cr, Fe and Co too low in energy beside many of their compounds, so one that has been made can seem unstable, most of all where that element is among its competing phases.", "r²SCAN can give a metal moments that are too large, or that the real one lacks, and can choose the wrong order."], "caution": "The crystal's structure or ground state is in some doubt; see the notes after the results.", "values": {"mean_surface_energy_J_per_m2": 2.65, "work_function_eV": [4.31, 3.67], "mean_tensile_surface_stress_averaged_over_directions_N_per_m": 3.2, "outer_atoms_move_out_from_slab_middle_A": [{"Co": 0.18}, {"Al": -0.08}], "moment_within_spheres_of_topmost_atoms_μB": [{"Co": 2.06, "Mn": 3.35}, {"Co": 0.81, "Mn": 3.35}], "their_moment_within_spheres_in_the_crystal_μB": [{"Co": 1.11, "Mn": 3.17}, {"Co": 0.27, "Mn": 3.17}]}, "structure": {"cell": {"a": 2.844, "c": 14.126}, "sites": [["Mn", "1a", 0, 0, 0], ["Co", "1d", 0.5, 0.5, 0.5], ["Co", "2h", 0.5, 0.5, 0.1012], ["Co", "2h", 0.5, 0.5, 0.3014], ["Al", "2g", 0, 0, 0.1986], ["Al", "2g", 0, 0, 0.4001]], "relaxed_in": "r²SCAN", "starting_structure": "a calculated one from the Alexandria database", "slab": {"atoms": 10, "thickness_A": 14.1, "surface_cell": {"a": 2.84, "b": 2.84, "gamma": 90.0}}}, "ground_state": {"method": "r²SCAN", "program": "dft", "energy_above_hull_meV_per_atom": 16, "magnetic_order": "ferrimagnetic", "kind_of_order_is_decided_in_this_method": false}, "notes_on_the_results": {"notes": ["Another cut of this face gives 2.28 J/m², as the mean of its two sides.", "The remaining notes are on the crystal's structure and ground state.", "The magnetic order is undecided, since the lowest states are too close to rank with confidence."]}, "run_times": {"this_property": ["The learned potential PET-OMat, first guess at the structure, which DFT may not use (10 atoms): 9 s on 4 vCPUs (AMD EPYC).", "The learned potential PET-OMat, screening and relaxations of candidate slabs, 3 runs (at most 96 atoms): from 30 s (1 face) to 2.1 min (15 faces) on 16 vCPUs (AMD EPYC), summing to 3.4 min.", "r²SCAN relaxation in a fixed cell, 4 runs (spin-polarised, cell with vacuum): from 20 s (10 atoms, 169 k-points, 7 steps) to 3.1 min (60 atoms, 27 k-points, 5 steps) on 16 vCPUs, summing to 6.0 min.", "r²SCAN single point, 4 runs (spin-polarised): from 20 s (10 atoms, 1,805 k-points) to 2.2 min (40 atoms, 76 k-points, cell with vacuum) on 16 vCPUs (AMD EPYC), summing to 5.4 min.", "r²SCAN single point, 3 runs (10 atoms, spin-polarised): from 53 s (361 k-points, cell with vacuum) to 3.3 min (1,848 k-points) on 4 vCPUs, summing to 5.2 min.", "Together these used 4.3 vCPU-hours.", "These runs were for 4 cuts of its faces together."]}}